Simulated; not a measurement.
{"series": "An insertion into one of a surface atom's bonds (the surface: Ge(100)-(2×1), with one H on each dimer atom; the site: 1; the bond: to *GeH (a dimer bond); the atom's end groups: H; the atom's bonds to the solid: 3)", "what_changes": "the etchant", "about": "These values are gathered from the members' own records, and the series may have further members that aren't given here. A pair of members is compared in the methods that have both. The methods disagree on it if two put it in opposite orders, each by more than any stated margin, and it's otherwise too close to tell if one is within that margin. Signs are counted likewise. A percentage is null where the mean size is within the margin. Agreement between methods doesn't show that they're right.", "quantities": [{"quantity": "the barrier from the lowest earlier minimum on the surface to the saddle, in eV"}, {"quantity": "the largest rise on the whole way from the reactants to the products, any desorption included, in eV"}, {"quantity": "the saddle's energy from the gas, in eV"}, {"quantity": "the adsorption energy, in eV", "methods_and_checks": ["Plane-wave PAW DFT on slabs in VASP 6.6.1, with no zero-point terms. A learned potential proposed the structures, r²SCAN+rVV10 converged them, and any other method is a single point on those. Where 17 saddles from the same search were set against experiments, mostly for small molecules on silicon and metals, r²SCAN+rVV10's energy from the gas was off by 0.38 eV on average (70% of their mean size), and too low in 16. Against seven measured activation energies of eliminations from silanes, halodisilanes and germanes in the gas, r²SCAN+rVV10 with zero-point terms was off by 0.18 eV on average (8%), and missed our mark on the changes between like reactions (0.28 eV off, or about 100% of their mean size). On those molecules ωB97M-V (7%) and CCSD(T) (5%) met our marks. These checks, and any counts of repeated searches, are from calculations in our DFT code, another code. The quickest 26 of 28 steps that were searched afresh in both codes had the same sort of outcome, though in one a search found only a part of the path. Their r²SCAN+rVV10 barriers and other energies differed by a mean 0.018 eV (under 2%), and by at most 0.05 eV but for two reaction energies (0.13 and 0.28 eV), whose searches probably found different products. The other 2 weren't compared. RPBE has no dispersion term, so can put a state that dispersion binds, as it does a large adsorbed molecule, far too high. The methods' agreement is therefore also counted without it. A value “on a cluster” is a hybrid's on the slab, corrected to the named method on a cluster that is cut from it, and so isn't independent of that hybrid's."], "members": [{"member": "CF₂", "r²SCAN+rVV10": -0.2, "HSE06-D3(BJ)": -0.16, "rev-vdW-DF2": -0.16, "RPBE": 0.12, "ωB97M-V on a cluster": -0.16}, {"member": "N₂O", "note": "Its own record lists a doubt.", "r²SCAN+rVV10": -0.19, "HSE06-D3(BJ)": -0.19, "rev-vdW-DF2": -0.18, "RPBE": 0.14}], "agreement": {"margin": 0.03, "all methods but RPBE and ωB97M-V on a cluster": {"on_each_member's_sign": {"agree": 2, "disagree": 0}, "on_each_pair's_order": {"agree": 0, "disagree": 0, "too_close_to_tell": 1}}, "all methods": {"on_each_member's_sign": {"agree": 0, "disagree": 2}, "on_each_pair's_order": {"agree": 0, "disagree": 0, "too_close_to_tell": 1}}, "HSE06-D3(BJ) against r²SCAN+rVV10": {"on_each_member's_sign": {"agree": 2, "disagree": 0}, "on_each_pair's_order": {"agree": 0, "disagree": 0, "too_close_to_tell": 1}, "mean_difference": 0.02, "mean_absolute_difference_as_percent_of_the_mean_size": 10.3, "mean_absolute_difference_in_changes_between_members_as_percent_of_their_mean_size": null}, "rev-vdW-DF2 against r²SCAN+rVV10": {"on_each_member's_sign": {"agree": 2, "disagree": 0}, "on_each_pair's_order": {"agree": 0, "disagree": 0, "too_close_to_tell": 1}, "mean_difference": 0.025, "mean_absolute_difference_as_percent_of_the_mean_size": 12.8, "mean_absolute_difference_in_changes_between_members_as_percent_of_their_mean_size": null}, "RPBE against r²SCAN+rVV10": {"on_each_member's_sign": {"agree": 0, "disagree": 2}, "on_each_pair's_order": {"agree": 0, "disagree": 0, "too_close_to_tell": 1}, "mean_difference": 0.325, "mean_absolute_difference_as_percent_of_the_mean_size": 166.7, "mean_absolute_difference_in_changes_between_members_as_percent_of_their_mean_size": null}}}, {"quantity": "the reaction energy, in eV", "methods_and_checks": ["Plane-wave PAW DFT on slabs in VASP 6.6.1, with no zero-point terms. A learned potential proposed the structures, r²SCAN+rVV10 converged them, and any other method is a single point on those. Where 17 saddles from the same search were set against experiments, mostly for small molecules on silicon and metals, r²SCAN+rVV10's energy from the gas was off by 0.38 eV on average (70% of their mean size), and too low in 16. Against seven measured activation energies of eliminations from silanes, halodisilanes and germanes in the gas, r²SCAN+rVV10 with zero-point terms was off by 0.18 eV on average (8%), and missed our mark on the changes between like reactions (0.28 eV off, or about 100% of their mean size). On those molecules ωB97M-V (7%) and CCSD(T) (5%) met our marks. These checks, and any counts of repeated searches, are from calculations in our DFT code, another code. The quickest 26 of 28 steps that were searched afresh in both codes had the same sort of outcome, though in one a search found only a part of the path. Their r²SCAN+rVV10 barriers and other energies differed by a mean 0.018 eV (under 2%), and by at most 0.05 eV but for two reaction energies (0.13 and 0.28 eV), whose searches probably found different products. The other 2 weren't compared. RPBE has no dispersion term, so can put a state that dispersion binds, as it does a large adsorbed molecule, far too high. The methods' agreement is therefore also counted without it. A value “on a cluster” is a hybrid's on the slab, corrected to the named method on a cluster that is cut from it, and so isn't independent of that hybrid's."], "members": [{"member": "CF₂", "r²SCAN+rVV10": -2.15, "HSE06-D3(BJ)": -2.06, "rev-vdW-DF2": -2.01, "RPBE": -1.43, "ωB97M-V on a cluster": -1.94}, {"member": "N₂O", "note": "Its own record lists a doubt.", "r²SCAN+rVV10": -2.86, "HSE06-D3(BJ)": -2.88, "rev-vdW-DF2": -2.65, "RPBE": -2.45, "ωB97M-V on a cluster": -3.47}], "agreement": {"margin": 0.03, "all methods but RPBE and ωB97M-V on a cluster": {"on_each_member's_sign": {"agree": 2, "disagree": 0}, "on_each_pair's_order": {"agree": 1, "disagree": 0}}, "all methods": {"on_each_member's_sign": {"agree": 2, "disagree": 0}, "on_each_pair's_order": {"agree": 1, "disagree": 0}}, "HSE06-D3(BJ) against r²SCAN+rVV10": {"on_each_member's_sign": {"agree": 2, "disagree": 0}, "on_each_pair's_order": {"agree": 1, "disagree": 0}, "mean_difference": 0.035, "mean_absolute_difference_as_percent_of_the_mean_size": 2.2, "mean_absolute_difference_in_changes_between_members_as_percent_of_their_mean_size": 15.5}, "rev-vdW-DF2 against r²SCAN+rVV10": {"on_each_member's_sign": {"agree": 2, "disagree": 0}, "on_each_pair's_order": {"agree": 1, "disagree": 0}, "mean_difference": 0.175, "mean_absolute_difference_as_percent_of_the_mean_size": 7.0, "mean_absolute_difference_in_changes_between_members_as_percent_of_their_mean_size": 9.9}, "RPBE against r²SCAN+rVV10": {"on_each_member's_sign": {"agree": 2, "disagree": 0}, "on_each_pair's_order": {"agree": 1, "disagree": 0}, "mean_difference": 0.565, "mean_absolute_difference_as_percent_of_the_mean_size": 22.6, "mean_absolute_difference_in_changes_between_members_as_percent_of_their_mean_size": 43.7}, "ωB97M-V on a cluster against r²SCAN+rVV10": {"on_each_member's_sign": {"agree": 2, "disagree": 0}, "on_each_pair's_order": {"agree": 1, "disagree": 0}, "mean_difference": -0.2, "mean_absolute_difference_as_percent_of_the_mean_size": 16.4, "mean_absolute_difference_in_changes_between_members_as_percent_of_their_mean_size": 115.5}}}]}